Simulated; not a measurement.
{"formula": "Rb4EuBr6", "space_group": "R-3c", "property": "magnetic ordering temperature, exchange couplings and magnons", "method": {"name": "r²SCAN+U (U = 5.4 eV on Eu) linear response, with a classical Monte Carlo", "program": "The DFT code and UppASD 6.0.2", "known_error": "In our tests its ordering temperature was within a fifth of the measured one for two antiferromagnetic insulators of Eu, but up to nearly twice it for two ferromagnetic ones and for MnF₂, and 14 to 41% too low for 9 of 12 insulators of 3d elements."}, "notes": ["These values belong to the calculated collinear order, which may well not be the real one, and another order would have others.", "The spins are turned slightly, with all the electrons free to relax, and the energy is mapped on E = −Σ J e·e over pairs of unit vectors, so a positive J favours parallel spins.", "The response is on a k-mesh of 27 points, with 232 empty bands and a smearing of 0.05 eV.", "The remaining notes are on the crystal's structure and ground state.", "r²SCAN can make the volume of a compound of divalent Eu 5% too small.", "r²SCAN puts europium's filled 4f states too high, so the real gap may be much wider than r²SCAN's.", "r²SCAN+rVV10 can choose the wrong magnetic order, or give one to a crystal that really has none."], "caution": "Some of these results are doubtful; see the notes after them.", "structure": {"cell": {"a": 13.194, "c": 16.422}, "sites": [["Rb", "6a", 0, 0, 0.25], ["Rb", "18e", 0.3781, 0, 0.25], ["Eu", "6b", 0, 0, 0], ["Br", "36f", 0.0319, 0.198, 0.3942]], "relaxed_in": "r²SCAN+rVV10", "starting_structure": "a guess, made by putting other elements into another crystal's structure, and relaxing or resizing it with learned potentials"}, "values": {"curie_temperature_K": null}, "ground_state": {"method": "r²SCAN+rVV10", "program": "dft", "energy_above_hull_meV_per_atom": 9, "magnetic_order": "ferromagnetic", "kind_of_order_is_decided_in_this_method": false}, "notes_on_the_results": {"notes": ["In this calculation it is an insulator. Its spins are Eu 6.96 μB, with what they induce around them.", "No coupling reaches 0.01 meV, so its spins are as good as free, and there are no values.", "In our tests this response put near neighbours' couplings up to about 4 meV too far in favour of the order that it started from. With couplings as weak as these, that can decide whether the order is stable, and raise its temperature and its magnons' energies and speeds.", "The remaining notes are on the crystal's structure and ground state.", "The magnetic order is undecided, since the lowest states are too close to rank with confidence. The spins lie 8.1 Å or more apart and hardly couple, so they would be paramagnetic at all but the lowest temperatures."]}, "run_times": {"this_property": ["r²SCAN+U single point (22 atoms, 3×3×3 k-mesh, spin-polarised, light settings): 11 s on 16 vCPUs (Intel Xeon).", "r²SCAN+U single point with exchange couplings (22 atoms, 3×3×3 k-mesh, spin-polarised): 5.7 min on 16 vCPUs (Intel Xeon).", "Together these used 94 vCPU-minutes."]}}